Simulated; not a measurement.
{"formula": "Sr3Ni4Sn4", "space_group": "Immm", "property": "relaxed structure and formation energy", "method": {"name": "r²SCAN", "program": "dft", "known_error": "On alloys and other crystals with few anions or none in our tests, it missed measured formation enthalpies by 0.05 eV per atom and volumes by 1.5% on average. Its competing phases and elements may have used any of our builds. Put on one zero, their energies agreed within 0.13 meV per atom in nine of ten, but about one magnetic run in fifty ended in another state."}, "notes": ["A learned potential took the relaxation's first steps, and DFT finished it. No distortion of lower symmetry was looked for, except any that an order of spins or orbitals brings, so the crystal may be unstable against one.", "The values with spin–orbit coupling rest on a further run, with no atom moved. All the others leave it out.", "The hull is built from a list of measured and predicted phases of these elements, in the same method. Most of those were relaxed by a learned potential and then loosely by DFT, which in a few left the potential's cell as it was.", "In our tests the cohesive energies of 22 transition metals missed by 0.4 eV per atom on average, and a compound carries its elements' errors in proportion.", "The states at the Fermi level are averaged over about 0.1 eV.", "A label such as Sr1 counts that element's sites, in the structure's order.", "The formation energy is relative to fcc Sr (ferromagnetic in r²SCAN, unlike the real metal; the moments lower that metal by about 8 meV per Sr atom), ferromagnetic fcc Ni and grey Sn.", "r²SCAN puts grey tin, the reference for Sn, about 0.1 eV per atom too far below white tin, the metal (against the real difference in Mehl et al., arXiv:2010.07168). So a metal's formation energy can be about 0.1 eV too high for each Sn atom, as our fit to measured intermetallics also finds, with a wide scatter. That changes its energy above the hull only where elemental Sn is a competing phase."], "caution": "Some of these results are doubtful; see the notes after them.", "values": {"formation_energy_eV_per_atom": -0.39, "energy_above_hull_meV_per_atom": 92, "cohesive_energy_eV_per_atom": 3.76, "band_gap_eV": 0.0, "states_at_fermi_level_per_eV_per_atom": 0.66, "unenhanced_sommerfeld_coefficient_mJ_per_K2_per_mol_of_atoms": 1.56, "density_g_per_cm3": 6.21, "volume_Å3_per_atom": 23.66, "magnetic_order": "none", "formation_energy_with_spin_orbit_eV_per_atom": -0.392, "band_gap_with_spin_orbit_eV": 0.0, "states_at_fermi_level_with_spin_orbit_per_eV_per_atom": 0.67, "dimensions_of_bonding": 3, "is_polar": false, "nearest_neighbours_Å": {"Ni–Sn": 2.52, "Sr–Ni": 3.29}, "neighbours": {"Sr1": "4 Ni at 3.49 Å and 8 Sn at 3.51 Å", "Sr2": "8 Ni (2 at 3.29, 4 at 3.43 and 2 at 3.44 Å) and 6 Sn (2 at 3.35 and 4 at 3.45 Å) [1 more Sn at 3.69 Å]", "Ni1": "4 Sn (2 at 2.55 and 2 at 2.56 Å), 4 Ni at 3.20 Å and 4 Sr (2 at 3.29 and 2 at 3.44 Å)", "Ni2": "3 Sn (2 at 2.52 and 1 at 2.55 Å) and 6 Sr (4 at 3.43 and 2 at 3.49 Å)", "Sn1": "2 Ni at 2.52 Å (124° apart), 1 Sn at 2.88 Å and 6 Sr (2 at 3.35 and 4 at 3.51 Å)", "Sn2": "5 Ni (3 at 2.55 and 2 at 2.56 Å) and 4 Sr at 3.45 Å [1 more Sr at 3.69 Å]"}, "lowest_mixture_of_other_formulas": [{"formula": "SrSn", "space_group": "Cmcm", "share_of_atoms": 0.545, "formation_energy_eV_per_atom": -0.795, "structure_is_from": "the Materials Project"}, {"formula": "Ni3Sn2", "space_group": "Pnma", "share_of_atoms": 0.227, "formation_energy_eV_per_atom": -0.215, "structure_is_from": "the Materials Project"}, {"formula": "Ni", "share_of_atoms": 0.227}], "energy_above_that_mixture_meV_per_atom": 92}, "structure": {"cell": {"a": 4.443, "b": 4.595, "c": 25.491}, "sites": [["Sr", "2a", 0, 0, 0], ["Sr", "4j", 0.5, 0, 0.1521], ["Ni", "4i", 0, 0, 0.2474], ["Ni", "4j", 0.5, 0, 0.3969], ["Sn", "4i", 0, 0, 0.4435], ["Sn", "4j", 0.5, 0, 0.2967]], "relaxed_in": "r²SCAN", "before_relaxation": {"source": "a guess, made by putting other elements into a known structure and scaling its cell", "space_group": "Immm", "cell": {"a": 4.393, "b": 4.587, "c": 25.209}, "sites": [["Sr", "2a", 0, 0, 0], ["Sr", "4j", 0.5, 0, 0.1484], ["Ni", "4i", 0, 0, 0.2483], ["Ni", "4j", 0.5, 0, 0.3994], ["Sn", "4i", 0, 0, 0.4478], ["Sn", "4j", 0.5, 0, 0.2977]]}}, "notes_on_the_results": {"notes": ["Another structure of this formula, one from Alexandria in space group I-43m, lies 42 meV per atom below the crystal. That structure has a formation energy of −0.432 eV per atom and 22.4 Å³ per atom, and is listed with 11 atoms in its primitive cell. On its own mesh of k-points, that structure's gap is zero in r²SCAN.", "No lower state came from starting with parallel or opposed spins."]}, "run_times": {"relaxation_and_ground_state": ["The learned potential PET-OMat, first guess at the structure, which DFT may not use (11 atoms): 9 s on 4 vCPUs (AMD EPYC).", "r²SCAN single point, 8 runs (11 atoms): from 15 s (128 k-points, light settings) to 96 s (128 k-points, spin-polarised, light settings) on 4 vCPUs (Intel Xeon), summing to 4.8 min.", "r²SCAN single point, 6 runs: from 7 s (11 atoms, 432 k-points) to 54 s (22 atoms, 120 k-points, spin-polarised, light settings) on 16 vCPUs, summing to 3.8 min.", "r²SCAN relaxation, 2 runs (11 atoms, 5 steps): 12 s (144 k-points) and 36 s (432 k-points) on 16 vCPUs (Intel Xeon).", "r²SCAN single point with band energies (11 atoms, 200 k-points, bands at 171 k-points): 25 s on 16 vCPUs (Intel Xeon).", "r²SCAN single point with density of states (11 atoms, 147 k-points, 1,176-point k-mesh for the density of states): 36 s on 16 vCPUs (Intel Xeon).", "r²SCAN+SOC single point with density of states (11 atoms, 147 k-points, 1,176-point k-mesh for the density of states): 39 s on 16 vCPUs (AMD EPYC).", "Together these used 2.0 vCPU-hours."]}}